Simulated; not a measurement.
{"formula": "Ag3Zr2F14", "space_group": "P-1", "property": "refractive index and optical absorption", "method": {"name": "r²SCAN by independent particles, moved to HSE06's gap, without excitons, local fields, phonons or spin–orbit coupling", "program": "dft", "known_error": "We have no test on magnets, and in our tests on 54 other crystals with direct gaps over 1.2 eV, it missed the refractive index measured below the gap by 3% on average."}, "notes": ["The onsets share the error of HSE06's gap. We have no test on such magnets, and in our tests on 44 magnetic insulators of 3d metals HSE06 missed the measured gap by 0.7 eV on average.", "The remaining notes are on the crystal's structure and ground state.", "r²SCAN can choose the wrong magnetic order, or give one to a crystal that really has none."], "caution": "Some of these results are doubtful; see the notes after them.", "values": {"refractive_index_at_long_wavelengths": 1.74, "electronic_permittivity": 3.04, "refractive_index_at_589_nm": 1.86, "refractive_index_at_589_nm_by_polarisation": {"at 32° from c": 1.59, "at 54° from a": 1.8, "at 45° from b": 2.14}, "birefringence_at_long_wavelengths": 0.366, "birefringence_at_589_nm": 0.552, "abbe_number": 6.1, "onset_of_direct_absorption_at_1_per_μm_eV": 2.99, "onset_above_band_gap_eV": 0.09, "onset_of_direct_absorption_at_10_per_μm_eV": 3.11, "direct_absorption_at_589_nm_per_μm": 0, "efficiency_of_an_ideal_solar_cell_0.5_μm_thick_by_direct_absorption_percent": 4.7}, "structure": {"cell": {"a": 5.647, "b": 5.703, "c": 9.253, "alpha": 87.9, "beta": 88.64, "gamma": 71.9}, "sites": [["Ag", "1a", 0, 0, 0], ["Ag", "2i", 0.1832, 0.1923, 0.6073], ["Zr", "2i", 0.4051, 0.4061, 0.214], ["F", "1b", 0, 0, 0.5], ["F", "1e", 0.5, 0.5, 0], ["F", "2i", 0.1556, 0.2868, 0.126], ["F", "2i", 0.1576, 0.5098, 0.3904], ["F", "2i", 0.1699, 0.7652, 0.1729], ["F", "2i", 0.3086, 0.8982, 0.8573], ["F", "2i", 0.3588, 0.419, 0.7113], ["F", "2i", 0.4957, 0.8614, 0.618]], "relaxed_in": "r²SCAN", "starting_structure": "a calculated one from the Materials Project"}, "ground_state": {"method": "r²SCAN", "program": "dft", "energy_above_hull_meV_per_atom": 25, "magnetic_order": "antiferromagnetic"}, "notes_on_the_results": {"notes": ["Every transition is moved up by 1.90 eV, which makes the least direct gap 2.92 eV, as in HSE06. The band gap in HSE06 is 2.90 eV, and without phonons nothing is absorbed between the two.", "The transition across r²SCAN's least direct gap is forbidden or nearly so: its Kane energy 2|p|²/m is under 0.01 eV. No transition at that point up to 3.0 eV higher has a mean Kane energy of 1 eV.", "Some polarisation reaches 1 per μm at 2.96 eV, and at 3.14 eV all of them do, a spread of 0.17 eV. The first polarisation lies at 47° from b and the last at 35° from c, 90° apart.", "Up to 10 eV, the mean ε₂, smoothed, has peaks of 5.3 at 3.3 eV, 2.2 at 4.0 eV, 0.47 at 4.7 eV and 1.1 at 5.9 eV.", "Sunlight (AM1.5G) offers 2.4 mA/cm² above the band gap of 2.90 eV, of which a film 500 nm thick on a mirror, with no reflection at its front, absorbs 2.0. With only the radiative loss of a perfect absorber with that gap, a film's efficiency would be 4.7%. That is as uncertain as the absorption near the edge.", "The shift exceeds the gap that it corrects, so the strength of the absorption near the edge is uncertain. Where that absorption is strong, the index is uncertain too, even at long wavelengths. In a magnet one shift for all transitions is crude, and those within an ion's own shell, which colour many such crystals, are missing.", "The remaining notes are on the crystal's structure and ground state.", "The crystal's relaxation began in space group C2/m with 19 atoms in the primitive cell, and didn't keep that symmetry.", "Without a U, the gap in r²SCAN of a compound with moments on an open d shell can be several times too narrow."]}, "run_times": {"this_property": ["HSE06 single point with band energies (38 atoms, 16 k-points, bands at 6 k-points, spin-polarised): 2.1 min on 32 vCPUs (AMD EPYC).", "r²SCAN single point with independent-particle optics, 2 runs (38 atoms, 96 k-points, spin-polarised): 2.8 min (1 k-point for the optics, 69 empty bands) and 89 min (139 empty bands) on 16 vCPUs (AMD EPYC).", "Together these used 26 vCPU-hours."]}}